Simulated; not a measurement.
{"formula": "Ba3P3O10Cl", "space_group": "Pca2_1", "property": "relaxed structure and ground state", "method": {"name": "optB86b-vdW", "program": "VASP 6.6.1", "in_general": "The crystal is relaxed with density functional theory in VASP, a plane-wave PAW code, using optB86b-vdW, a nonlocal van der Waals functional, with spin. DFT starts from a learned potential's guess (PET-MAD or PET-OMat) where that lies near the starting structure, and from the starting structure too where the guess goes far. A few collinear magnetic orders are tried wherever a moment survives, and the relaxation keeps the starting symmetry unless such an order lowers it. All this is at 0 K, for perfectly ordered crystals, without zero-point energy, spin–orbit coupling or a Hubbard U. VASP gives the energies, forces and stresses, and our own optimiser moves the atoms and the cell, with the stress corrected for the finite cutoff."}, "structure": {"cell": {"a": 14.203, "b": 5.574, "c": 14.189}, "sites": [["Ba", "4a", 0.0577, 0.0128, 0], ["Ba", "4a", 0.1828, 0.5006, 0.4252], ["Ba", "4a", 0.2027, 0.9976, 0.713], ["P", "4a", 0.0325, 0.5004, 0.6539], ["P", "4a", 0.0839, 0.5151, 0.8615], ["P", "4a", 0.1808, 0.4898, 0.1296], ["O", "4a", 0.0087, 0.5191, 0.9382], ["O", "4a", 0.0229, 0.545, 0.7647], ["O", "4a", 0.047, 0.2372, 0.6335], ["O", "4a", 0.0695, 0.404, 0.1241], ["O", "4a", 0.1, 0.6767, 0.609], ["O", "4a", 0.1383, 0.2784, 0.8578], ["O", "4a", 0.1491, 0.7341, 0.8664], ["O", "4a", 0.1871, 0.7378, 0.0844], ["O", "4a", 0.2124, 0.4846, 0.2319], ["O", "4a", 0.2243, 0.2878, 0.0701], ["Cl", "4a", 0.1183, 0.9965, 0.3574]], "relaxed_in": "optB86b-vdW", "starting_structure": "a measured one from the Crystallography Open Database", "before_relaxation": {"space_group": "Pca2_1", "cell": {"a": 14.277, "b": 5.597, "c": 14.159}, "sites": [["Ba", "4a", 0.0577, 0.0127, 0], ["Ba", "4a", 0.1829, 0.4991, 0.4269], ["Ba", "4a", 0.2027, 0.9973, 0.7132], ["P", "4a", 0.0349, 0.5034, 0.6515], ["P", "4a", 0.0852, 0.5137, 0.8594], ["P", "4a", 0.1774, 0.4913, 0.1316], ["O", "4a", 0.0082, 0.5182, 0.9326], ["O", "4a", 0.0298, 0.5447, 0.7604], ["O", "4a", 0.0508, 0.2467, 0.6299], ["O", "4a", 0.0676, 0.4099, 0.1254], ["O", "4a", 0.098, 0.6797, 0.605], ["O", "4a", 0.1385, 0.2804, 0.8571], ["O", "4a", 0.1481, 0.7301, 0.8671], ["O", "4a", 0.1841, 0.7352, 0.0879], ["O", "4a", 0.208, 0.4827, 0.2329], ["O", "4a", 0.2205, 0.2921, 0.0728], ["Cl", "4a", 0.1205, 0.9963, 0.3612]]}}, "values": {"volume_Å3_per_atom": 16.52, "density_g_per_cm3": 4.14, "formation_energy_eV_per_atom": -2.847, "band_gap_eV": 5.35, "least_direct_gap_eV": 5.35, "magnetic_order": "none"}, "measured": ["Measured at an unlisted temperature: a = 14.277 Å, b = 5.597 Å and c = 14.159 Å (Yu et al., Journal of the American Chemical Society, 2013; COD 4120694). The relaxed volume is 0.7% smaller. In the measured cell, the relaxed fractional coordinates put every atom within 0.12 Å of its measured place."], "notes_on_the_results": {"notes": ["Relaxed Ba₃P₃O₁₀Cl: space group Pca2_1, 68 atoms in the primitive cell, 16.52 Å³ per atom, 4.14 g/cm³", "Neighbours: Ba1 has 9 O at 2.68 to 3.23 Å and 1 Cl at 3.22 Å [1 more O at 3.83 Å]. Ba2 has 7 O at 2.72 to 3.20 Å and 2 Cl at 3.07 and 3.11 Å [2 more O at 3.71 to 3.82 Å]. Ba3 has 8 O at 2.73 to 3.12 Å and 1 Cl at 3.27 Å [1 more O at 3.66 Å]. P1, P2 and P3 have 4 O at 1.51 to 1.65 Å. O1, O5, O6, O9 and O10 have 1 P at 1.51 to 1.54 Å and 3 Ba at 2.72 to 3.23 Å. O2 has 2 P at 1.60 and 1.63 Å (140° apart). O3 has 1 P at 1.51 Å and 2 Ba at 2.78 and 2.82 Å. O4 has 2 P at 1.60 and 1.65 Å (139° apart) and 1 Ba at 2.81 Å. O7 has 1 P at 1.53 Å and 3 Ba (1 at 2.73, 1 at 2.77 and 1 at 2.84 Å). O8 has 1 P at 1.53 Å and 3 Ba (1 at 2.68, 1 at 2.81 and 1 at 3.20 Å). Cl has 4 Ba at 3.07 to 3.27 Å. The shortest Ba–P distance is 3.41 Å.", "Formation energy: −2.847 eV per atom, from bcc Ba (space group Im-3m), black P (space group Cmce; measured enthalpies usually start from red P or else from white P, which lies higher), O₂ molecules and Cl₂ molecules.", "Magnetism: no moments survive from a start with parallel spins.", "Band gap (optB86b-vdW): 5.35 eV, direct, at Γ."]}, "run_times": {"this_calculation": ["The learned potential PET-MAD, first guess at the structure, which DFT may not use (68 atoms): 23 s on 4 vCPUs (Intel Xeon).", "VASP, optB86b-vdW single point, 2 runs (68 atoms): 7.2 min (4 k-points, spin-polarised, light settings) and 13 min (24 k-points) on 32 vCPUs (Intel Xeon).", "The learned potential PET-OMat, finite-difference Hessian to precondition DFT's relaxation (68 atoms): 26 s on 4 vCPUs (AMD EPYC).", "VASP, optB86b-vdW relaxation (68 atoms, 4 k-points, 5 steps): 33 min on 32 vCPUs (Intel Xeon).", "VASP, optB86b-vdW single point with band energies (68 atoms, 8 k-points, bands at 23 k-points): 30 min on 32 vCPUs (Intel Xeon).", "Together these used 45 vCPU-hours."]}}